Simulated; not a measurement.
{"formula": "AgCuHfSe3", "space_group": "Cmcm", "property": "effective masses", "method": {"name": "r²SCAN without spin–orbit coupling or phonons, as the bare bands' conductivity masses, averaged over each edge's carriers at 300 K", "program": "The DFT code and BoltzTraP2 26.3.1"}, "notes": ["A carrier's mass is the harmonic mean over directions.", "The distance to the next band is the least at one k-point, among the states within 0.1 eV of the edge.", "Coordinates of k are in the reciprocal axes of the conventional cell.", "The remaining notes are on the crystal's structure and ground state.", "r²SCAN puts Cu's and Ag's filled d levels too high, so such a compound's gap is typically 0.6 to 1.1 eV too narrow, and can close."], "caution": "Some of these results are doubtful; see the notes after them.", "values": {"electron_mass_mₑ": 0.51, "electron_masses_by_direction_mₑ": {"along a": 0.29, "along b": 0.5, "along c": 2.5}, "electron_density_of_states_mass_mₑ": 0.64, "effective_density_of_conduction_states_at_300_K_per_cm3": 1.3e+19, "conduction_bottom_at": "Γ", "distance_to_the_next_conduction_band_eV": 0.01, "hole_mass_mₑ": 0.52, "hole_masses_by_direction_mₑ": {"along a": 0.22, "along c": 0.9, "along b": 37}, "hole_density_of_states_mass_mₑ": 1.6, "effective_density_of_valence_states_at_300_K_per_cm3": 5.2e+19, "valence_top_at": "near k = (0, 0.67, 0)", "distance_to_the_next_valence_band_eV": 0.23}, "structure": {"cell": {"a": 3.771, "b": 12.986, "c": 10.145}, "sites": [["Ag", "4c", 0, 0.2295, 0.25], ["Cu", "4c", 0, 0.5352, 0.25], ["Hf", "4a", 0, 0, 0], ["Se", "4c", 0, 0.9133, 0.25], ["Se", "8f", 0, 0.3608, 0.555]], "relaxed_in": "r²SCAN", "starting_structure": "a calculated one from the Open Quantum Materials Database"}, "ground_state": {"method": "r²SCAN", "program": "dft", "energy_above_hull_meV_per_atom": 60, "magnetic_order": "none"}, "notes_on_the_results": {"notes": ["HSE06 puts the valence top at zone-boundary point k = (0, 1, 0), so the holes' masses may differ from these.", "The gap of these bands, 0.54 eV, is well under HSE06's with spin–orbit coupling, 0.99, so a light band's mass is probably too light."], "on_the_method": {"known_error": "These bands' gap is far from HSE06's, which our tests don't cover, and a light band's mass can then be off by a factor of two or more."}}, "run_times": {"this_property": ["r²SCAN single point with band energies, 6 runs (12 atoms, 96 k-points): from 11 s (bands at 66 k-points) to 31 s (bands at 320 k-points) on 16 vCPUs (AMD EPYC), summing to 2.2 min.", "r²SCAN single point with band energies (12 atoms, 96 k-points, bands at 1 k-point): 15 s on 4 vCPUs (AMD EPYC).", "BoltzTraP2, band interpolation and Boltzmann transport (12 atoms, 5 bands, 601 irreducible k-points): 39 s on 4 vCPUs (AMD EPYC).", "Together these used 39 vCPU-minutes."]}}